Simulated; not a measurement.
{"series": "Ions by the loss of Et from SiEt2X, in the gas", "what_changes": "the ligand X", "about": "These values are gathered from the members' own records, and the series may have further members that aren't given here. A pair of members is compared in the methods that have both. The methods disagree on it if two put it in opposite orders, each by more than any stated margin, and it's otherwise too close to tell if one is within that margin. Signs are counted likewise. A percentage is null where the mean size is within the margin. Agreement between methods doesn't show that they're right.", "quantities": [{"quantity": "the threshold at 0 K of dissociative attachment, with the electron on what is lost, in eV", "methods_and_checks": ["A threshold is the least energy that an electron has to bring for the parts at rest, with no barrier or resonance calculated, and a negative one means that the step gives out energy. Single points in PySCF, in a triple-zeta basis with diffuse functions (quadruple zeta for CCSD(T)), on ωB97X-D3(BJ) structures, with a shared spin–orbit shift and, unless the value is vertical, zero-point energy. A member may never have been made. Each ion has the lowest form that any start reached. Other isomers weren't searched for, and may lie lower. Thresholds of attachment aren't checked against measurements."], "members": [{"member": "e⁻ + SiHEt2 → SiHEt + C2H5⁻ (X = H)", "ωB97M-V": 2.68, "PBE0-D3(BJ)": 3.03, "r²SCAN-D4": 3.05, "B2GP-PLYP-D3(BJ)": 2.95, "CCSD(T)": 2.8}, {"member": "e⁻ + SiEt3 → SiEt2 + C2H5⁻ (X = Et)", "ωB97M-V": 2.64, "PBE0-D3(BJ)": 3.01, "r²SCAN-D4": 3.02, "B2GP-PLYP-D3(BJ)": 2.86, "CCSD(T)": 2.72}, {"member": "e⁻ + SiEt2Cl → SiEtCl + C2H5⁻ (X = Cl)", "ωB97M-V": 2.35, "PBE0-D3(BJ)": 2.73, "r²SCAN-D4": 2.75, "B2GP-PLYP-D3(BJ)": 2.58, "CCSD(T)": 2.44}], "agreement": {"margin": 0.05, "all methods": {"on_each_member's_sign": {"agree": 3, "disagree": 0}, "on_each_pair's_order": {"agree": 2, "disagree": 0, "too_close_to_tell": 1}}, "PBE0-D3(BJ) against ωB97M-V": {"on_each_member's_sign": {"agree": 3, "disagree": 0}, "on_each_pair's_order": {"agree": 2, "disagree": 0, "too_close_to_tell": 1}, "mean_difference": 0.367, "mean_absolute_difference_as_percent_of_the_mean_size": 14.3, "mean_absolute_difference_in_changes_between_members_as_percent_of_their_mean_size": 9.1}, "r²SCAN-D4 against ωB97M-V": {"on_each_member's_sign": {"agree": 3, "disagree": 0}, "on_each_pair's_order": {"agree": 2, "disagree": 0, "too_close_to_tell": 1}, "mean_difference": 0.383, "mean_absolute_difference_as_percent_of_the_mean_size": 15.0, "mean_absolute_difference_in_changes_between_members_as_percent_of_their_mean_size": 9.1}, "B2GP-PLYP-D3(BJ) against ωB97M-V": {"on_each_member's_sign": {"agree": 3, "disagree": 0}, "on_each_pair's_order": {"agree": 2, "disagree": 0, "too_close_to_tell": 1}, "mean_difference": 0.24, "mean_absolute_difference_as_percent_of_the_mean_size": 9.4, "mean_absolute_difference_in_changes_between_members_as_percent_of_their_mean_size": 15.2}, "CCSD(T) against ωB97M-V": {"on_each_member's_sign": {"agree": 3, "disagree": 0}, "on_each_pair's_order": {"agree": 2, "disagree": 0, "too_close_to_tell": 1}, "mean_difference": 0.0967, "mean_absolute_difference_as_percent_of_the_mean_size": 3.8, "mean_absolute_difference_in_changes_between_members_as_percent_of_their_mean_size": 12.1}}}, {"quantity": "the threshold at 0 K of dissociative ionisation, in eV", "methods_and_checks": ["A threshold is the least energy that an electron has to bring for the parts at rest, with no barrier or resonance calculated, and a negative one means that the step gives out energy. Single points in PySCF, in a triple-zeta basis with diffuse functions (quadruple zeta for CCSD(T)), on ωB97X-D3(BJ) structures, with a shared spin–orbit shift and, unless the value is vertical, zero-point energy. A member may never have been made. Each ion has the lowest form that any start reached. Other isomers weren't searched for, and may lie lower. The check that follows covers only the members that are marked as within it. On 16 measured thresholds of dissociative ionisation (of halomethanes, three hydrides and three carbonyls), ωB97M-V is off by a mean of 0.25 eV (2.1%), which passes the limit of 3% that was set beforehand, as do its trends."], "members": [{"member": "e⁻ + SiHEt2 → SiHEt⁺ + C2H5 + 2 e⁻ (X = H)", "ωB97M-V": 10.5, "PBE0-D3(BJ)": 10.52, "r²SCAN-D4": 10.4, "B2GP-PLYP-D3(BJ)": 10.55, "CCSD(T)": 10.68}, {"member": "e⁻ + SiEt3 → SiEt2⁺ + C2H5 + 2 e⁻ (X = Et)", "ωB97M-V": 9.93, "PBE0-D3(BJ)": 9.92, "r²SCAN-D4": 9.8, "B2GP-PLYP-D3(BJ)": 9.98, "CCSD(T)": 10.14}, {"member": "e⁻ + SiEt2Cl → SiEtCl⁺ + C2H5 + 2 e⁻ (X = Cl)", "ωB97M-V": 10.48, "PBE0-D3(BJ)": 10.54, "r²SCAN-D4": 10.39, "B2GP-PLYP-D3(BJ)": 10.51, "CCSD(T)": 10.66}], "agreement": {"margin": 0.05, "all methods": {"on_each_member's_sign": {"agree": 3, "disagree": 0}, "on_each_pair's_order": {"agree": 2, "disagree": 0, "too_close_to_tell": 1}}, "PBE0-D3(BJ) against ωB97M-V": {"on_each_member's_sign": {"agree": 3, "disagree": 0}, "on_each_pair's_order": {"agree": 2, "disagree": 0, "too_close_to_tell": 1}, "mean_difference": 0.0233, "mean_absolute_difference_as_percent_of_the_mean_size": 0.3, "mean_absolute_difference_in_changes_between_members_as_percent_of_their_mean_size": 12.3}, "r²SCAN-D4 against ωB97M-V": {"on_each_member's_sign": {"agree": 3, "disagree": 0}, "on_each_pair's_order": {"agree": 2, "disagree": 0, "too_close_to_tell": 1}, "mean_difference": -0.107, "mean_absolute_difference_as_percent_of_the_mean_size": 1.0, "mean_absolute_difference_in_changes_between_members_as_percent_of_their_mean_size": 7.0}, "B2GP-PLYP-D3(BJ) against ωB97M-V": {"on_each_member's_sign": {"agree": 3, "disagree": 0}, "on_each_pair's_order": {"agree": 2, "disagree": 0, "too_close_to_tell": 1}, "mean_difference": 0.0433, "mean_absolute_difference_as_percent_of_the_mean_size": 0.4, "mean_absolute_difference_in_changes_between_members_as_percent_of_their_mean_size": 3.5}, "CCSD(T) against ωB97M-V": {"on_each_member's_sign": {"agree": 3, "disagree": 0}, "on_each_pair's_order": {"agree": 2, "disagree": 0, "too_close_to_tell": 1}, "mean_difference": 0.19, "mean_absolute_difference_as_percent_of_the_mean_size": 1.8, "mean_absolute_difference_in_changes_between_members_as_percent_of_their_mean_size": 5.3}}}, {"quantity": "the threshold at 0 K of dissociative attachment, with the electron on what remains, in eV", "methods_and_checks": ["A threshold is the least energy that an electron has to bring for the parts at rest, with no barrier or resonance calculated, and a negative one means that the step gives out energy. Single points in PySCF, in a triple-zeta basis with diffuse functions (quadruple zeta for CCSD(T)), on ωB97X-D3(BJ) structures, with a shared spin–orbit shift and, unless the value is vertical, zero-point energy. A member may never have been made. Each ion has the lowest form that any start reached. Other isomers weren't searched for, and may lie lower. Thresholds of attachment aren't checked against measurements."], "members": [{"member": "e⁻ + SiHEt2 → SiHEt⁻ + C2H5 (X = H)", "ωB97M-V": 1.77, "PBE0-D3(BJ)": 1.76, "r²SCAN-D4": 1.61, "B2GP-PLYP-D3(BJ)": 1.83, "CCSD(T)": 1.75}, {"member": "e⁻ + SiEt3 → SiEt2⁻ + C2H5 (X = Et)", "ωB97M-V": 1.96, "PBE0-D3(BJ)": 1.97, "r²SCAN-D4": 1.81, "B2GP-PLYP-D3(BJ)": 2.01, "CCSD(T)": 1.94}, {"member": "e⁻ + SiEt2Cl → SiEtCl⁻ + C2H5 (X = Cl)", "ωB97M-V": 1.32, "PBE0-D3(BJ)": 1.35, "r²SCAN-D4": 1.22, "B2GP-PLYP-D3(BJ)": 1.37, "CCSD(T)": 1.33}], "agreement": {"margin": 0.05, "all methods": {"on_each_member's_sign": {"agree": 3, "disagree": 0}, "on_each_pair's_order": {"agree": 3, "disagree": 0}}, "PBE0-D3(BJ) against ωB97M-V": {"on_each_member's_sign": {"agree": 3, "disagree": 0}, "on_each_pair's_order": {"agree": 3, "disagree": 0}, "mean_difference": 0.01, "mean_absolute_difference_as_percent_of_the_mean_size": 1.0, "mean_absolute_difference_in_changes_between_members_as_percent_of_their_mean_size": 6.3}, "r²SCAN-D4 against ωB97M-V": {"on_each_member's_sign": {"agree": 3, "disagree": 0}, "on_each_pair's_order": {"agree": 3, "disagree": 0}, "mean_difference": -0.137, "mean_absolute_difference_as_percent_of_the_mean_size": 8.1, "mean_absolute_difference_in_changes_between_members_as_percent_of_their_mean_size": 9.4}, "B2GP-PLYP-D3(BJ) against ωB97M-V": {"on_each_member's_sign": {"agree": 3, "disagree": 0}, "on_each_pair's_order": {"agree": 3, "disagree": 0}, "mean_difference": 0.0533, "mean_absolute_difference_as_percent_of_the_mean_size": 3.2, "mean_absolute_difference_in_changes_between_members_as_percent_of_their_mean_size": 1.6}, "CCSD(T) against ωB97M-V": {"on_each_member's_sign": {"agree": 3, "disagree": 0}, "on_each_pair's_order": {"agree": 3, "disagree": 0}, "mean_difference": -0.01, "mean_absolute_difference_as_percent_of_the_mean_size": 1.0, "mean_absolute_difference_in_changes_between_members_as_percent_of_their_mean_size": 4.7}}}]}